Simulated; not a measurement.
{"formula": "SrMgPd2Ge2", "space_group": "P-3m1", "property": "plasma frequency and Fermi velocity", "method": {"name": "r²SCAN", "program": "The DFT code and BoltzTraP2 26.3.1", "known_error": "In our tests on 28 metals, its plasma frequencies missed the measured ones by 13% in the median and were mostly too high, most of all in the magnets Fe and FeSn, at 1.7 and 2.6 times the measured."}, "notes": ["BoltzTraP2 interpolated the bands from 211 irreducible k-points. The sums over the Fermi surface are at 300 K, without spin–orbit coupling. The plasma frequency is Drude's, unscreened. All electrons are taken to have one mean free path λ, which isn't calculated. Correlations that make electrons heavier are left out."], "structure": {"cell": {"a": 4.37, "c": 7.32}, "sites": [["Sr", "1a", 0, 0, 0], ["Mg", "1b", 0, 0, 0.5], ["Pd", "2d", "1/3", "2/3", 0.3505], ["Ge", "2d", "1/3", "2/3", 0.7098]], "relaxed_in": "r²SCAN", "starting_structure": "a calculated one from the Alexandria database"}, "values": {"plasma_frequency_eV": 5.22, "rms_fermi_velocity_1e5_m_per_s": 7.33, "resistivity_times_mean_free_path_1e-16_ohm_m2": 13.7, "lowest_plasma_frequency_eV": 2.51, "highest_plasma_frequency_eV": 6.14, "resistivity_times_mean_free_path_along_best_axis_1e-16_ohm_m2": 10.2, "resistivity_times_mean_free_path_along_worst_axis_1e-16_ohm_m2": 45.1}, "ground_state": {"method": "r²SCAN", "program": "dft", "energy_above_hull_meV_per_atom": 0, "magnetic_order": "none"}, "notes_on_the_results": {"notes": ["The plasma frequency is 6.14 eV in the ab plane and 2.51 along c, with a root mean square of 5.22. On their own k-mesh, these sums have 0.39 states per eV and atom at the Fermi level.", "The resistivity times λ is 10.2 × 10⁻¹⁶ Ω m² in the ab plane and 45.1 along c, with a harmonic mean of 13.7."]}, "run_times": {"this_property": ["r²SCAN single point with band energies, 2 runs (6 atoms, 450 k-points): 14 s (bands at 82 k-points) and 18 s (bands at 211 k-points) on 4 vCPUs (AMD EPYC).", "r²SCAN single point with band energies (6 atoms, 450 k-points, bands at 320 k-points): 9 s on 16 vCPUs (AMD EPYC).", "BoltzTraP2, band interpolation and Boltzmann transport, 2 runs (6 atoms, 5 bands): 9 s (211 irreducible k-points) and 12 s (82 irreducible k-points) on 4 vCPUs (AMD EPYC).", "Together these used 5.9 vCPU-minutes."]}}